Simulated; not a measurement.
{"formula": "LaTaPt2Sn2", "space_group": "Pmn2_1", "property": "electric field gradients and quadrupole couplings", "method": {"name": "r²SCAN", "program": "dft", "known_error": "In our tests on 74 crystals, 83 quadrupole couplings of various elements lay typically 10% from the measured ones, and within 25% four times in five, though small ones can be far off."}, "notes": ["The gradients are for atoms at rest. Vzz is the tensor's principal value of largest size. A coupling is the size of eQVzz/h, for the isotope's tabulated quadrupole moment Q (Stone, IAEA, INDC(NDS)-0833, 2021). A site's number counts its element's sites in the structure's order.", "Spin–orbit coupling is left out, which can move the gradients at and beside Ta, Pt and Sn. In our tests it moved some heavy elements' by next to nothing, and Bi's in Bi₂Se₃ by over half.", "The remaining notes are on the crystal's structure and ground state.", "In an intermetallic compound, boride, carbide or silicide of a transition metal, the gap in r²SCAN can be too wide as well as too narrow."], "caution": "Some of these results are doubtful; see the notes after them.", "structure": {"cell": {"a": 4.542, "b": 9.38, "c": 6.595}, "sites": [["La", "2a", 0, 0.1172, 0], ["Ta", "2a", 0, 0.6151, 0.002], ["Pt", "2a", 0, 0.3974, 0.7363], ["Pt", "2a", 0, 0.8329, 0.7783], ["Sn", "2a", 0, 0.1483, 0.5076], ["Sn", "2a", 0, 0.6197, 0.4832]], "relaxed_in": "r²SCAN", "starting_structure": "a calculated one from the Open Quantum Materials Database"}, "values": {"sites": {"La": {"Vzz_1e21_V_per_m2": -6.13, "asymmetry": 0.09, "Vzz_axis": "at 53° to its shortest bond (to Pt)", "isotope": "139La", "quadrupole_coupling_size_MHz": 30.5, "highest_NQR_line_MHz": 6.53}, "Ta": {"Vzz_1e21_V_per_m2": 5.22, "asymmetry": 0.06, "isotope": "181Ta", "quadrupole_coupling_size_MHz": 400, "highest_NQR_line_MHz": 85.6}, "Pt1": {"Vzz_1e21_V_per_m2": null}, "Pt2": {"Vzz_1e21_V_per_m2": null}, "Sn1": {"Vzz_1e21_V_per_m2": 5.11, "asymmetry": 0.47}, "Sn2": {"Vzz_1e21_V_per_m2": -4.28, "asymmetry": 0.87}}}, "ground_state": {"method": "r²SCAN", "program": "dft", "energy_above_hull_meV_per_atom": 44, "magnetic_order": "none"}, "notes_on_the_results": {"notes": ["In 10²¹ V/m², Vzz comes out as +2.76 (asymmetry 0.47) at Pt1 and +32.4 (asymmetry 0.23) at Pt2. That isn't given as a value, since it's what is left of large parts that cancel, on which our codes have disagreed.", "Among the atoms of La, Vzz lies along 2 different directions.", "Where the asymmetry is near 1, Vzz's sign and axis say little."]}, "run_times": {"this_property": ["r²SCAN single point with electric field gradients (12 atoms, 140 k-points): 53 s on 4 vCPUs (Intel Xeon)."]}}